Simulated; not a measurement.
{"formula": "Mn2CoSi", "space_group": "I4/mmm", "property": "magnetic ground state among collinear orders", "method": {"name": "r²SCAN", "program": "dft", "known_error": "On metals of V to Ni other than oxides and halides in our tests, it told rightly whether a magnet has a net moment or is an antiferromagnet in 82 of 96, made strong magnets' net moments 14% too large on average, and gave moments to 13 of 22 that have no magnetic order. Its competing phases and elements may have used one too. Put on one zero, their energies agreed within 0.13 meV per atom in nine of ten, but about one magnetic run in fifty ended in another state."}, "notes": ["The moments are spins alone, and a site's is that within a sphere whose radius is about 0.4 of its atom's shortest bond.", "A label such as Mn1 counts that element's sites, in the structure's order.", "The polarisation is averaged over about 0.1 eV.", "r²SCAN puts the magnetic metals Cr, Fe and Co too low in energy beside many of their compounds, so one that has been made can seem unstable, most of all where that element is among its competing phases.", "r²SCAN can give a metal moments that are too large, or that the real one lacks, and can choose the wrong order.", "r²SCAN's large moments on Mn made several metals' volumes over 5% too large in our tests."], "caution": "Some of these results are doubtful; see the notes after them.", "structure": {"cell": {"a": 3.95, "c": 11.72}, "sites": [["Mn", "4c", 0, 0.5, 0], ["Mn", "4e", 0, 0, 0.1283], ["Co", "4d", 0, 0.5, 0.25], ["Si", "4e", 0, 0, 0.3657]], "relaxed_in": "r²SCAN", "starting_structure": "a calculated one from the Alexandria database"}, "values": {"magnetic_order": "ferrimagnetic", "kind_of_order_is_decided_in_this_method": true, "net_moment_μB_per_formula_unit": 3.0, "magnetisation_T": 0.76, "site_moments_μB": {"Mn1": -1.71, "Mn2": 3.32, "Co": 1.37}, "spin_polarisation_at_fermi_level_percent": 100, "whole_band_gap_of_the_insulating_spin_eV": 0.77, "list_of_orders": [{"order": "the ground state's order (spins opposed in none of the Co–Mn2 pairs at 2.44 Å, all of the Mn1–Mn2 pairs at 2.48 Å and none of the Mn1–Mn1 pairs at 2.79 Å)", "energy_meV_per_magnetic_atom": 0}, {"order": "spins opposed in half of the Co–Mn2 pairs at 2.44 Å, all of the Mn1–Mn2 pairs at 2.48 Å and none of the Mn1–Mn1 pairs at 2.79 Å (1.0 μB on Co)", "energy_meV_per_magnetic_atom": 114}, {"order": "parallel spins", "energy_meV_per_magnetic_atom": 114}]}, "ground_state": {"method": "r²SCAN", "program": "dft", "energy_above_hull_meV_per_atom": 52}, "notes_on_the_results": {"notes": ["By their coarse meshes of k-points, the list's energies can be several meV off.", "Spins are parallel out to 2.44 Å, and opposed in all of the Mn1–Mn2 pairs at 2.48 Å and in none of the Co–Co pairs at 2.79 Å.", "This is the lowest state found from 26 collinear starts. The list's distances and energies, per Mn or Co atom, are from rougher runs with fewer k-points, on the structure relaxed from parallel spins. With the two compared states relaxed and with the full k-points, this state lies 89 meV per Mn or Co atom below parallel spins. The list leaves out further states, from +115 up.", "It is a half-metal, with its gap in the minority spin."]}}